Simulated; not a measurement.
{"formula": "Pd5Pt4Al4", "space_group": "I4/m", "property": "orbital make-up of the electronic states", "method": {"name": "r²SCAN, with Löwdin's projections of the states", "program": "our DFT code", "known_error": "In our tests on 61 crystals, our DFT code and VASP agreed within 0.05 eV on a centre and 1 point on a share nine times in ten, but another choice of orbitals often changes a share by 10 to 60% of itself, and typically moves a centre by 0.1 eV, or by 0.3 for an early metal's d and 0.7 for a metal's p."}, "notes": ["Our DFT code projects the states on free atoms' orbitals, made orthogonal by Löwdin's method, and our own script averages over energy, so counts and shares are approximate.", "A shell's centre is the mean energy of the middle 80% of its filled states, over all its element's atoms, and its marks are the means around their 10% and 90% points. Its count includes its share of the bonds, so a formally empty shell has one too.", "Energies are from the Fermi level, and states are counted down to −12 eV, or −17 for Al 3p. A shell may have gaps between its marks, so its centre is a mean and needn't be a level. Weight in a distant band can pull a mark far out, and the centre too.", "Densities of states are of both spins, and are converged to about 5%, except beside narrow peaks and in dips. Those at the Fermi level are averaged over about 0.1 eV, so beside a steep edge they take in its tail.", "The rest of the states lies in shells that aren't named, such as most elements' outer s, or in no orbital, as between the atoms. Most metals' empty p shells aren't projected on, so their neighbours' counts and shares take in part of that weight.", "These states are calculated without spin–orbit coupling, which would split Pt 5d."], "structure": {"cell": {"a": 9.614, "c": 4.077}, "sites": [["Pd", "2a", 0, 0, 0], ["Pd", "8h", 0.3173, 0.4087, 0], ["Pt", "8h", 0.1049, 0.6129, 0], ["Al", "8h", 0.1183, 0.237, 0]], "relaxed_in": "r²SCAN", "starting_structure": "a calculated one from the Alexandria database"}, "values": {"filled_shells": {"Pd 4d": {"electrons_per_atom": 9.3, "centre_eV": -3.36, "lower_mark_eV": -5.5, "upper_mark_eV": -1.4}, "Pt 5d": {"electrons_per_atom": 9.1, "centre_eV": -3.41, "lower_mark_eV": -5.7, "upper_mark_eV": -1.2}, "Al 3p": {"electrons_per_atom": 2.1, "centre_eV": -4.43, "lower_mark_eV": -7.4, "upper_mark_eV": -1.1}}, "states_at_the_fermi_level_per_eV_per_atom": 0.35, "mean_states_per_eV_per_atom_in_ranges_from_the_fermi_level": {"−1.5 to 0 eV": 0.67, "−0.3 to 0 eV": 0.35, "0 to 0.3 eV": 0.35, "0 to 1.5 eV": 0.28}, "shares_at_the_fermi_level_percent": {"Pt 5d": 28, "Pd 4d": 27, "Al 3p": 25, "the rest": 19}, "states_at_the_fermi_level_per_eV_per_atom_of_its_element": {"Pd 4d": 0.25, "Pt 5d": 0.33, "Al 3p": 0.28}}, "ground_state": {"method": "r²SCAN", "program": "our DFT code", "energy_above_hull_meV_per_atom": 41, "magnetic_order": "none"}, "notes_on_the_results": {"notes": ["Within 1.5 eV of the Fermi level the density of states, per eV and atom and averaged over about 0.1 eV, is highest (1.14) at −1.15 eV. Within 1.5 eV of the Fermi level it is lowest (0.20) at +1.00 eV."]}, "run_times": {"this_property": ["Our DFT code, r²SCAN single point with density of states (13 atoms, 10×10×10 k-mesh, 18×18×18 k-mesh for the density of states): 77 s on 16 vCPUs (AMD EPYC)."]}}